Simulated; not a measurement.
{"formula": "LiCl", "space_group": "Fm-3m", "property": "the band gap in LAK, TASK, mTASK or HLE17, semilocal stand-ins for a hybrid", "method": {"name": "a meta-GGA made for gaps, starting from the crystal as relaxed in r²SCAN", "program": "VASP 6.6.1", "settings": {"functional": "TASK"}, "run_in": "TASK", "in_general": "Each meta-GGA is self-consistent on the ground state's structure and magnetic order, without spin–orbit coupling. In our tests against measured gaps, mean errors for s–p semiconductors and wide-gap insulators were: TASK +0.1 and −0.5 eV, mTASK +0.4 and +0.5, LAK −0.2 and −2.4, HLE17 −0.3 and −1.7, and r²SCAN −0.6 and −2.5. All were low for oxides with empty d shells, and TASK averaged −0.7 in oxides and fluorides. VASP gives the levels, and our own scripts find the band edges. Any check in GPAW calls Libxc through a wrapper of our own for LAK and HLE17, and makes some of its PAW files afresh."}, "values": {"band_gap_in_TASK_in_eV": 9.49, "excess_of_the_least_direct_gap_over_the_band_gap_in_TASK_in_eV": 0.14}, "structure": {"cell": {"a": 5.113}, "sites": [["Li", "4a", 0, 0, 0], ["Cl", "4b", 0.5, 0.5, 0.5]], "relaxed_in": "r²SCAN", "starting_structure": "a measured one from the Crystallography Open Database"}, "notes_on_the_results": {"notes": ["Band gap in TASK, by VASP, on the structure that r²SCAN gave: 9.49 eV, indirect, from Γ to L. The least direct gap is 9.64 eV, at Γ.", "Band gap in r²SCAN itself, by our DFT code in the ground state: 7.29 eV, direct, at Γ."]}, "run_times": {"this_calculation": ["VASP, TASK ground state and band-edge search (2 atoms, 7×7×7 k-mesh): 23 s on 16 vCPUs (AMD EPYC)."]}}